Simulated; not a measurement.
{"formula": "SnS2", "space_group": "P6_3mc", "property": "Seebeck coefficient against doping and temperature", "of": {"carriers": "electrons"}, "method": {"name": "Boltzmann equation at a constant relaxation time, on HSE06's bands with spin–orbit coupling, as our own script fitted them to its levels and r²SCAN's", "program": "The DFT code and BoltzTraP2 26.3.1"}, "notes": ["BoltzTraP2 interpolated the bands from 171 k-points that symmetry leaves distinct, and misses further points near the edges by about 3 meV.", "Each mass is that of one parabolic band with as many electrons and the same conductivity or Seebeck coefficient.", "The values without an axis are for grains of all orientations side by side.", "While one sign of carrier conducts, the coefficient depends on how the relaxation time changes with energy, and not on its length. The second set of values has scattering in proportion to the density of states, which in doped crystals missed measurements by more, nearly always falling short, and sometimes had the wrong sign.", "Doping only moves the Fermi level in the static crystal's bands, which is crude at 10²¹ per cm³. Phonon drag and polarons are left out, and whether the crystal can be so doped or so heated isn't calculated.", "The remaining notes are on the crystal's structure and ground state.", "The gap in r²SCAN+rVV10 is typically 20 to 30% too narrow, by our tests."], "caution": "Some of these results are doubtful; see the notes after them.", "structure": {"cell": {"a": 3.661, "c": 11.943}, "sites": [["Sn", "2b", "1/3", "2/3", 0], ["S", "2a", 0, 0, 0.1227], ["S", "2b", "1/3", "2/3", 0.3774]], "relaxed_in": "r²SCAN+rVV10", "starting_structure": "a calculated one from the Materials Project"}, "values": {"net_doping_per_cm3": [1e+18, 1e+19, 1e+20, 1e+21], "seebeck_coefficient_microvolt_per_K": {"300 K": [-487, -292, -120, -36], "600 K": [-581, -384, -197, -72], "900 K": [-641, -443, -252, -104]}, "seebeck_coefficient_with_scattering_by_density_of_states_microvolt_per_K": {"300 K": [-436, -243, -82, -3], "600 K": [-526, -329, -145, -20], "900 K": [-577, -380, -189, -44]}, "seebeck_coefficient_by_axis_microvolt_per_K": {"a": {"300 K": [-489, -294, -122, -39], "600 K": [-584, -387, -200, -78], "900 K": [-646, -449, -258, -111]}, "c": {"300 K": [-481, -286, -112, -16], "600 K": [-568, -371, -183, -34], "900 K": [-616, -418, -225, -55]}}, "conductivity_over_relaxation_time_1e18_per_ohm_m_s": {"300 K": [0.068, 0.68, 6.6, 55], "600 K": [0.065, 0.65, 6.4, 54], "900 K": [0.062, 0.61, 6.0, 52]}, "conductivity_over_relaxation_time_by_axis_1e18_per_ohm_m_s": {"a": {"300 K": [0.081, 0.81, 7.9, 71], "600 K": [0.078, 0.78, 7.7, 70], "900 K": [0.076, 0.75, 7.5, 68]}, "c": {"300 K": [0.044, 0.43, 4.0, 25], "600 K": [0.039, 0.38, 3.6, 23], "900 K": [0.034, 0.33, 3.2, 20]}}, "fermi_level_above_the_conduction_band_bottom_eV": {"300 K": [-0.08, -0.02, 0.07, 0.33], "600 K": [-0.22, -0.1, 0.04, 0.31], "900 K": [-0.38, -0.2, -0.01, 0.29]}, "conductivity_mass_in_electron_masses": {"300 K": [0.41, 0.41, 0.43, 0.51], "600 K": [0.43, 0.43, 0.44, 0.52], "900 K": [0.46, 0.46, 0.47, 0.54]}, "seebeck_mass_in_electron_masses": {"300 K": [0.95, 0.95, 0.97, 1.2], "600 K": [0.99, 0.99, 1.0, 1.2], "900 K": [1.0, 1.0, 1.1, 1.3]}, "highest_power_factor_over_relaxation_time_1e10_W_per_m_K2_s": {"300 K": 9.5, "600 K": 28, "900 K": 56}, "doping_at_that_power_factor_per_cm3": {"300 K": 8e+19, "600 K": 1e+21, "900 K": 1e+21}, "seebeck_coefficient_at_that_power_factor_microvolt_per_K": {"300 K": -132, "600 K": -72, "900 K": -104}, "with_a_coefficient_of_at_least_100_microvolt_per_K": {"highest_power_factor_over_relaxation_time_1e10_W_per_m_K2_s": {"600 K": 28}, "doping_at_that_power_factor_per_cm3": {"600 K": 3e+20}, "seebeck_coefficient_at_that_power_factor_microvolt_per_K": {"600 K": -120}}, "gap_of_these_bands_eV": 2.15}, "ground_state": {"method": "r²SCAN+rVV10", "program": "dft", "energy_above_hull_meV_per_atom": 0, "magnetic_order": "none"}, "notes_on_the_results": {"notes": ["The bands are r²SCAN's, corrected by a fit to HSE06's own levels at 78 k-points. Near the edges the fit misses a point that is left out of it by about 13 meV, on average.", "The bands have a gap of 2.15 eV, against a gap of 1.59 eV in r²SCAN with spin–orbit coupling.", "Within 0.3 eV of their bottom, the conduction bands have minima at M (3 valleys) and at L (3 valleys, with one spin, 0.29 eV higher). Near the valence band's top the fit misses one of HSE06's own levels by 39 meV. Valleys with a barrier of under 15 meV between them count as one. Where the coupling parts the spins, a valley that is named for a point may lie beside it.", "The highest power factor is sought among the dopings of 10¹⁷ to 10²¹ per cm³ that give the coefficient the carriers' own sign, and leave the Fermi level within 0.5 eV of the gap. At 600 and 900 K it is still rising at one of those limits. At 600 K its coefficient is under 100 μV/K in size, so the carriers' own conduction of heat would leave a poor thermoelectric."], "on_the_method": {"known_error": "In our only tests with gaps over 1 eV in r²SCAN, on three oxides and TiCoSb, whose gaps reach 2.2 eV, it fell short of all 14 measured coefficients, typically by a third."}}, "run_times": {"this_property": ["r²SCAN single point, 2 runs (6 atoms): 9 s (98 k-points) and 13 s (400 k-points) on 4 vCPUs (Intel Xeon).", "r²SCAN single point with band energies, 3 runs (6 atoms, 98 k-points): from 9 s (bands at 8 k-points) to 19 s (bands at 64 k-points) on 4 vCPUs (Intel Xeon), summing to 38 s.", "r²SCAN+SOC single point with band energies, 2 runs (6 atoms, 98 k-points): 10 s (bands at 42 k-points) and 15 s (bands at 133 k-points) on 16 vCPUs (AMD EPYC).", "r²SCAN+SOC single point with band energies, 4 runs (6 atoms, 98 k-points): from 10 s (bands at 14 k-points) to 15 s (bands at 10 k-points) on 4 vCPUs (AMD EPYC), summing to 52 s.", "Gaussian-process model of a hybrid's correction to the bands, 4 runs: 2 s each on 4 vCPUs, summing to 8 s.", "HSE06+SOC single point with band energies, 3 runs (6 atoms, 50 k-points, light settings): from 70 s (bands at 20 k-points) to 76 s (bands at 28 k-points) on 16 vCPUs (AMD EPYC), summing to 3.6 min.", "BoltzTraP2, band interpolation and Boltzmann transport (6 atoms, 24 bands, 171 irreducible k-points): 18 s on 4 vCPUs (Intel Xeon).", "BoltzTraP2, band interpolation and search for valleys (6 atoms, 24 bands, 171 irreducible k-points): 5 s on 4 vCPUs (Intel Xeon).", "Together these used 74 vCPU-minutes."]}}